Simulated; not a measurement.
{"material": "I4/mmm In(001) on I4₁/amd MoB(001)", "family": "joints between two conductors", "design": {"substrate": "MoB", "film": "In", "fit": 1}, "method": "One abrupt interface between two stoichiometric slabs in vacuum, at 0 K, with the film strained to the substrate. Indices are on the axes of each space group's standard setting. Each crystal was relaxed beforehand in r²SCAN+rVV10 in VASP. The learned potential PET-MAD ranked its faces and endings, and with D3 chose the arrangement, and but for magnetic metals and some other magnets set the film's thinning and inner displacements and each slab's far face, which DFT holds as they are. r²SCAN+rVV10 in our DFT code (PAW, 480 eV, dipole correction) relaxed up to 6 Å on each side of the interface, and the same atoms of each slab alone, for up to three pairs of endings. The values are those of the pair with the highest work of separation less the cost of its two cuts, which is the potential's less what the bare slabs gain in DFT.", "check_against_measurements": {"summary": "The works were compared with published values for 30 pairs. The 6 pairs of solid elements, whose values rest on estimated surface energies, were 0.27 J/m² off (root mean square), but the 24 of a metal on a carbide, nitride or boride, mostly measured as liquid drops and then raised by 28% (the median by which the solid metals' calculated surface energies exceed their liquids' measured surface tensions), were 1.3 J/m² too high on average, and their differences hardly beat predicting none (1.15 against 1.26 J/m²). The work functions of 41 faces, nearly all of elements, were 0.31 eV off, and 0.11 eV too low on average. Works between other compounds, and the distance, are unchecked. About a fifth of the library was added after this comparison: most of its magnets, ordered alloys and semimetals, every crystal of over 24 atoms, and those with Pr, Nd or a noble gas.", "properties": {"work of separation": {"bar": "missed, with an error in a change of 1.18 J/m², against a bar of 0.45 and 1.44 for predicting no change", "least_change_taken_as_resolved": "1.45 J/m²"}, "contact potential": {"bar": "missed, with an error in a change of 0.41 eV, against a bar of 0.30 and 0.82 for predicting no change", "least_change_taken_as_resolved": "0.45 eV"}}}, "warnings": ["Nothing tests how far the two crystals would react in time, or whether this interface could be grown. Other faces, endings or oxygen contents can give very different values."], "caution": "Some of these results are doubtful; see the notes after them.", "substrate": {"formula": "MoB", "space_group": "I4_1/amd", "face": "(001)", "cells_in_the_ending": 1, "outer_planes_before_relaxing": "B, Mo at 0.7 Å, Mo at 2.5 Å", "on_the_relaxed_bare_face": "each element's outermost atom lies at a depth of 0.0 Å for B and 0.4 Å for Mo", "bare_work_function_eV": 4.68}, "film": {"formula": "In", "space_group": "I4/mmm", "face": "(001)", "cells_in_the_ending": 1, "outer_planes_before_relaxing": "In, In at 2.4 Å", "note": "The lattice lengths are the unstrained crystal's, and the bare levels the strained film's.", "bare_work_function_eV": 4.09}, "fit": "8 cells of In(001) on 9 of MoB(001), with [1-10] along [010], in 87.3 Å² and 148 atoms; the film is strained by −0.1% and −0.1% in the plane and +0.5% along its normal", "values": {"work_of_separation_J_per_m2": 1.95, "shortest_distance_across_A": 2.38, "contact_potential_eV": -0.59}, "standard_errors": {}, "definitions": {"work_of_separation_J_per_m2": "The energy to part the interface into two relaxed slabs, with the film still strained.", "shortest_distance_across_A": "The shortest distance between an atom of the substrate and one of the film.", "contact_potential_eV": "The film's work function less the substrate's, on the bare faces that join."}, "search": ["the learned potential PET-MAD, with D3's dispersion, relaxed 32 placings, and has a work of separation of 1.93 J/m² for this one", "MoB ends, before relaxing and in one cell of its face, in B, Mo at 0.7 Å, Mo at 2.5 Å"], "other_endings": [], "bonding": "shortest distance across 2.38 Å (In–B, the film's atom first); contacts within 1.17 times their covalent radii and 0.7 Å of both atoms' shortest: In–B 4.6 per nm² at 2.38–2.41 Å, In–Mo 16.0 per nm² at 2.74–3.34 Å", "structure": {"cell_A": [[9.345, 0.0, 0.0], [0.0, 9.345, 0.0], [0.0, 0.0, 35.84]], "symbols": "B Mo Mo B B Mo Mo B B Mo Mo B B Mo Mo B B Mo Mo B B Mo Mo B B Mo Mo B B Mo Mo B B Mo Mo B B Mo Mo B B Mo Mo B B Mo Mo B B Mo Mo B B Mo Mo B B Mo Mo B B Mo Mo B B Mo Mo B B Mo Mo B B Mo Mo B B Mo Mo B B Mo Mo B B Mo Mo B B Mo Mo B B Mo Mo B B Mo Mo B B Mo Mo B B Mo Mo B In In In In In In In In In In In In In In In In In In In In In In In In In In In In In In In In In In In In In In In In", "substrate_atoms": 108, "positions_from_the_learned_potential_A": [[1.56, 0.0, 6.64], [3.11, 1.56, 6.97], [1.56, 9.34, 8.88], [3.11, 1.56, 9.51], [1.56, 1.56, 10.58], [3.11, 3.12, 11.28], [1.56, 1.56, 13.06], [3.12, 3.11, 13.76], [0.0, 1.55, 14.8], [1.56, 3.13, 15.46], [9.33, 1.55, 17.33], [1.55, 3.07, 17.71], [1.56, 3.12, 6.64], [3.11, 4.67, 6.97], [1.56, 3.11, 8.88], [3.11, 4.67, 9.51], [1.56, 4.67, 10.58], [3.11, 6.23, 11.28], [1.56, 4.68, 13.06], [3.11, 6.23, 13.76], [9.34, 4.67, 14.8], [1.56, 6.23, 15.49], [0.0, 4.67, 17.38], [1.55, 6.22, 17.82], [1.56, 6.23, 6.64], [3.11, 7.79, 6.97], [1.56, 6.23, 8.88], [3.11, 7.79, 9.51], [1.56, 7.79, 10.58], [3.11, 0.0, 11.28], [1.56, 7.78, 13.06], [3.12, 9.34, 13.76], [0.0, 7.78, 14.8], [1.56, 9.33, 15.46], [0.0, 7.78, 17.38], [1.55, 0.03, 17.72], [4.67, 0.0, 6.64], [6.23, 1.56, 6.97], [4.67, 9.34, 8.88], [6.23, 1.56, 9.51], [4.67, 1.56, 10.58], [6.23, 3.12, 11.28], [4.68, 1.56, 13.06], [6.23, 3.11, 13.77], [3.11, 1.55, 14.8], [4.67, 3.11, 15.48], [3.13, 1.55, 17.33], [4.66, 3.12, 17.79], [4.67, 3.12, 6.64], [6.23, 4.67, 6.97], [4.67, 3.11, 8.88], [6.23, 4.67, 9.51], [4.67, 4.67, 10.58], [6.23, 6.23, 11.28], [4.67, 4.67, 13.06], [6.23, 6.23, 13.76], [3.11, 4.67, 14.8], [4.66, 6.23, 15.46], [3.11, 4.67, 17.39], [4.71, 6.22, 17.72], [4.67, 6.23, 6.64], [6.23, 7.79, 6.97], [4.67, 6.23, 8.88], [6.23, 7.79, 9.51], [4.67, 7.79, 10.58], [6.23, 0.0, 11.28], [4.67, 7.79, 13.06], [6.23, 9.34, 13.77], [3.11, 7.78, 14.8], [4.67, 9.34, 15.48], [3.11, 7.78, 17.39], [4.66, 9.33, 17.79], [7.79, 0.0, 6.64], [9.34, 1.56, 6.97], [7.79, 9.34, 8.88], [9.34, 1.56, 9.51], [7.79, 1.56, 10.58], [9.34, 3.12, 11.28], [7.78, 1.56, 13.06], [9.34, 3.11, 13.76], [6.23, 1.55, 14.82], [7.79, 3.11, 15.48], [6.23, 1.55, 17.38], [7.79, 3.12, 17.79], [7.79, 3.12, 6.64], [9.34, 4.67, 6.97], [7.79, 3.11, 8.88], [9.34, 4.67, 9.51], [7.79, 4.67, 10.58], [9.34, 6.23, 11.28], [7.79, 4.67, 13.06], [0.01, 6.23, 13.76], [6.23, 4.67, 14.8], [7.8, 6.23, 15.46], [6.23, 4.65, 17.33], [7.75, 6.22, 17.72], [7.79, 6.23, 6.64], [9.34, 7.79, 6.97], [7.79, 6.23, 8.88], [9.34, 7.79, 9.51], [7.79, 7.79, 10.58], [9.34, 0.0, 11.28], [7.79, 7.79, 13.06], [9.34, 9.34, 13.76], [6.23, 7.78, 14.8], [7.79, 9.34, 15.49], [6.23, 7.8, 17.33], [7.79, 9.33, 17.8], [1.54, 8.57, 29.2], [1.54, 6.23, 26.83], [1.54, 8.57, 24.49], [1.56, 6.23, 22.29], [1.56, 8.42, 19.9], [6.22, 8.57, 29.2], [6.22, 6.23, 26.83], [6.22, 8.57, 24.49], [6.25, 6.2, 22.0], [6.23, 8.61, 19.98], [8.55, 6.23, 29.2], [8.55, 3.89, 26.83], [8.55, 6.23, 24.49], [8.58, 3.87, 22.17], [8.71, 6.22, 19.9], [1.54, 3.89, 29.2], [1.54, 1.55, 26.83], [1.54, 3.9, 24.49], [1.57, 1.53, 22.01], [1.56, 4.01, 19.91], [3.88, 6.23, 29.2], [3.88, 3.89, 26.83], [3.88, 6.23, 24.49], [3.9, 3.88, 22.17], [3.75, 6.22, 19.91], [6.22, 3.89, 29.2], [6.22, 1.55, 26.83], [6.22, 3.9, 24.49], [6.23, 1.56, 22.22], [6.23, 3.8, 19.97], [8.55, 1.56, 29.2], [8.55, 8.56, 26.83], [8.55, 1.56, 24.49], [8.55, 8.56, 22.16], [8.5, 1.54, 19.98], [3.88, 1.56, 29.2], [3.88, 8.56, 26.83], [3.88, 1.56, 24.49], [3.92, 8.55, 22.17], [3.96, 1.54, 19.98]], "relaxed_positions_A": [[1.56, 0.0, 6.64], [3.11, 1.56, 6.97], [1.56, 9.34, 8.88], [3.11, 1.56, 9.51], [1.56, 1.56, 10.58], [3.11, 3.12, 11.28], [1.56, 1.56, 13.05], [3.12, 3.12, 13.77], [-0.0, 1.56, 14.83], [1.56, 3.12, 15.46], [9.33, 1.56, 17.4], [1.56, 3.09, 17.69], [1.56, 3.12, 6.64], [3.11, 4.67, 6.97], [1.56, 3.11, 8.88], [3.11, 4.67, 9.51], [1.56, 4.67, 10.58], [3.11, 6.23, 11.28], [1.56, 4.67, 13.04], [3.11, 6.23, 13.76], [9.34, 4.67, 14.82], [1.56, 6.23, 15.47], [0.01, 4.68, 17.42], [1.56, 6.23, 17.73], [1.56, 6.23, 6.64], [3.11, 7.79, 6.97], [1.56, 6.23, 8.88], [3.11, 7.79, 9.51], [1.56, 7.79, 10.58], [3.11, 0.0, 11.28], [1.56, 7.79, 13.04], [3.12, 9.35, 13.77], [-0.0, 7.79, 14.82], [1.56, 9.34, 15.46], [0.01, 7.78, 17.42], [1.56, 0.02, 17.69], [4.67, 0.0, 6.64], [6.23, 1.56, 6.97], [4.67, 9.34, 8.88], [6.23, 1.56, 9.51], [4.67, 1.56, 10.58], [6.23, 3.12, 11.28], [4.67, 1.56, 13.05], [6.23, 3.12, 13.78], [3.12, 1.56, 14.83], [4.67, 3.12, 15.48], [3.13, 1.56, 17.4], [4.67, 3.12, 17.77], [4.67, 3.12, 6.64], [6.23, 4.67, 6.97], [4.67, 3.11, 8.88], [6.23, 4.67, 9.51], [4.67, 4.67, 10.58], [6.23, 6.23, 11.28], [4.67, 4.67, 13.05], [6.23, 6.23, 13.77], [3.11, 4.67, 14.82], [4.66, 6.23, 15.46], [3.11, 4.68, 17.42], [4.69, 6.23, 17.7], [4.67, 6.23, 6.64], [6.23, 7.79, 6.97], [4.67, 6.23, 8.88], [6.23, 7.79, 9.51], [4.67, 7.79, 10.58], [6.23, 0.0, 11.28], [4.67, 7.79, 13.05], [6.23, 9.35, 13.78], [3.11, 7.79, 14.82], [4.67, 9.35, 15.48], [3.11, 7.78, 17.42], [4.67, 9.34, 17.77], [7.79, 0.0, 6.64], [9.34, 1.56, 6.97], [7.79, 9.34, 8.88], [9.34, 1.56, 9.51], [7.79, 1.56, 10.58], [9.34, 3.12, 11.28], [7.78, 1.56, 13.05], [9.34, 3.12, 13.77], [6.23, 1.56, 14.83], [7.78, 3.12, 15.48], [6.23, 1.56, 17.42], [7.79, 3.12, 17.77], [7.79, 3.12, 6.64], [9.34, 4.67, 6.97], [7.79, 3.11, 8.88], [9.34, 4.67, 9.51], [7.79, 4.67, 10.58], [9.34, 6.23, 11.28], [7.79, 4.67, 13.05], [0.0, 6.23, 13.76], [6.23, 4.68, 14.82], [7.79, 6.23, 15.46], [6.23, 4.66, 17.4], [7.76, 6.23, 17.7], [7.79, 6.23, 6.64], [9.34, 7.79, 6.97], [7.79, 6.23, 8.88], [9.34, 7.79, 9.51], [7.79, 7.79, 10.58], [9.34, 0.0, 11.28], [7.79, 7.79, 13.05], [9.34, 9.35, 13.77], [6.23, 7.79, 14.82], [7.78, 9.35, 15.48], [6.23, 7.8, 17.4], [7.79, 9.34, 17.77], [1.52, 8.58, 29.27], [1.52, 6.24, 26.91], [1.52, 8.58, 24.56], [1.55, 6.22, 22.38], [1.56, 8.45, 19.9], [6.2, 8.58, 29.27], [6.2, 6.24, 26.91], [6.2, 8.58, 24.56], [6.25, 6.21, 22.12], [6.23, 8.59, 20.03], [8.53, 6.24, 29.27], [8.53, 3.9, 26.91], [8.53, 6.24, 24.56], [8.58, 3.86, 22.24], [8.73, 6.22, 19.9], [1.52, 3.9, 29.27], [1.52, 1.56, 26.91], [1.52, 3.91, 24.56], [1.57, 1.54, 22.02], [1.56, 3.98, 19.9], [3.86, 6.24, 29.27], [3.86, 3.9, 26.91], [3.86, 6.24, 24.56], [3.88, 3.88, 22.24], [3.73, 6.22, 19.9], [6.2, 3.9, 29.27], [6.2, 1.56, 26.91], [6.2, 3.91, 24.56], [6.22, 1.55, 22.32], [6.23, 3.83, 20.02], [8.53, 1.57, 29.27], [8.53, 8.57, 26.91], [8.53, 1.57, 24.56], [8.57, 8.57, 22.24], [8.38, 1.54, 19.98], [3.86, 1.57, 29.27], [3.86, 8.57, 26.91], [3.86, 1.57, 24.56], [3.89, 8.55, 22.24], [4.09, 1.54, 19.97]], "largest_force_eV_per_A": 0.049}, "notes_on_the_results": {"warnings": ["The calculated cell of In differs in shape from its measured one by over 5%, so the fit and the strains may not be the real crystal's."]}, "run_times": ["structure search with the learned potential PET-MAD and D3 (148 atoms): 99 s on 16 vCPUs (Intel Xeon).", "r²SCAN+rVV10 relaxation of a slab in our DFT code, 3 runs (40 to 148 atoms): 21 to 186 s each on 16 vCPUs (AMD EPYC).", "r²SCAN+rVV10 single point of a slab in our DFT code, 3 runs (40 to 148 atoms): 24 to 289 s each on 16 vCPUs (AMD EPYC, Intel Xeon)."]}